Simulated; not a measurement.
{"material": "perovskite SrTiO₃ with 1 Zr for Ti in 4 formula units, as a (111) film at −2% biaxial strain", "wanted": "its permittivity, soft modes and gap, as a capacitor's dielectric", "series": ["perovskite SrTiO₃ with 1 Zr for Ti in 4 formula units, as a (hkl) film at −2% biaxial strain: the film's plane changes", "perovskite SrTiO₃ with 1 Zr for Ti in 4 formula units, as a (111) film under biaxial strain: the strain changes", "perovskite SrTiO₃ with 1 M for Ti in 4 formula units, as a (111) film at −2% biaxial strain: M changes"], "method": "Plane-wave PAW DFT in VASP 6.6.1 (a patched build, r10), at 0 K and without spin, in a neutral periodic cell, Sr₄Ti₃ZrO₁₂. It has a cutoff of 600 eV, mostly the GW potentials, a correction for Pulay stress, and 16 k-points, moved a quarter of a step off Γ. The learned potential PET-MAD searched for distortions from 33 shaken starts, and PBEsol relaxed its lowest minimum. Each functional relaxed the atoms and the lattice itself, and went on downhill wherever a vibration at Γ was unstable, alone or with a strain, whose stiffness was taken from the learned potential. So only distortions with this cell's period were tried. The film is a bulk cell with no surfaces, which can stretch and shear out of its plane. Its strain is counted from the stress-free cell's lattice in the same functional, made cubic at its own volume, and is positive in tension. Force constants are by central differences: along all 57 directions in PBEsol, and along the soft and polar ones (13 in r²SCAN+rVV10 and 15 in the LDA) in the others, with PBEsol's between the rest. Optical permittivities and Born charges are by perturbation theory, which VASP doesn't have for meta-GGAs. So each permittivity that is labelled r²SCAN+rVV10 has that functional's structure and forces, but PBEsol's optical part and Born charges on that structure. For fields of 1 MV/cm, the atoms are relaxed at fixed strain under the field's forces on their zero-field Born charges, with the symmetry that the field leaves. Gaps are on a finer mesh through Γ. A hybrid's is for the r²SCAN+rVV10 structure, as PBEsol's gap there plus the hybrid's change from it on a coarse mesh. The dielectric-dependent hybrid is PBE0 with its share of exact exchange set to 1 over PBEsol's mean optical permittivity there.", "definitions": "Permittivities are relative and at fixed strain, for one domain with classical ions at 0 K, and have no part from moving walls, hopping defects or carriers. a, b and c are the conventional axes of the ideal perovskite structure, as this cell deforms them. Where it shears them, values along a, b and c are along the three perpendicular directions that lie nearest to them. A mean is a third of the trace. A numerical range is for every force constant being 0.1 eV/Å² stiffer or softer, and a permittivity is given as over a value where a direction that carries a dipole is too flat to resolve. The permittivity between two fields is the change in electric displacement over the change in field, each applied to the relaxed cell. An axis's soft mode is the lowest transverse vibration that gives at least a tenth of the ions' permittivity along it, or else the one that gives most. Where several give about a tenth, a slight change in the forces can change which that is. Even with no strain, a film's plane can split equal vibrations, and so their share. A negative frequency is an imaginary one. A polar distortion is one that allows a polarisation which the ions on their ideal sites wouldn't, and may be only a dopant's off-centring. Shifts are from the nearest ideal sites, less the anions' mean shift. Their polarisation has no part from the electrons, and includes that of the atoms that move around a dopant or vacancy, which isn't ferroelectricity. Space groups hold within 0.012 Å, and coordinations are Hoppe's effective ones. A cell's framework is the bonds of the cations on Ti's sites, up to 1.3 times each one's mean length. The cell counts as its phase while it keeps most of the ideal framework's bonds, gains few others, and keeps roughly its shape, so it may be tilted, distorted, or rebuilt around a dopant.", "known_errors": ["Against measurements, where the first method is judged by marks that were set beforehand. In these checks alone, a cell with any polar distortion counts as having a 1/ε of 0, since none of the measured crystals is ferroelectric.", "1/ε of titanates and KTaO₃ at room temperature, in r²SCAN+rVV10, PBEsol and the LDA: 5 values are off by a mean 46%, 61% and 32%, or with signs −43%, −61% and −12% (mark 20%). That misses. Scored again afterwards, with each polar cell's own permittivity: 5 values are off by a mean 36%, 42% and 32%, or with signs −33%, −41% and −12%.", "1/ε of rutile, titanates and BaZrO₃ under 50 K, in r²SCAN+rVV10, PBEsol and the LDA: 6 values are off by a mean 32%, 49% and 31%, or with signs −27%, −49% and −2.7% (mark 20%). That misses.", "1/ε between undoped oxides or their axes, in r²SCAN+rVV10, PBEsol and the LDA: 20 changes are off by 23%, 24% and 26% of their mean size (mark 50%); the sign is right in 20, 20 and 20 of 20 (mark 80%). That passes. Scored again afterwards, with each polar cell's own permittivity: 20 changes are off by 24%, 26% and 26% of their mean size; the sign is right in 20, 19 and 20 of 20.", "1/ε with doping or alloying, in rutile, perovskites and MgO, where Al in rutile has only a sign, in r²SCAN+rVV10, PBEsol and the LDA: 7 changes are off by 132%, 122% and 136% of their mean size (mark 50%); the sign is right in 8, 5 and 7 of 10 (mark 80%). That misses. Scored again afterwards, with each polar cell's own permittivity: 7 changes are off by 62%, 72% and 63% of their mean size; the sign is right in 8, 6 and 7 of 10.", "Whether a crystal, alloy or strained film is ferroelectric when cold, in r²SCAN+rVV10, PBEsol and the LDA: it's right in 17, 15 and 17 of 19 (mark 80%). That passes.", "Anatase's soft mode under strain, with no measurement on strained rutile, in r²SCAN+rVV10, PBEsol and the LDA: 3 changes are off by 113%, 121% and 62% of their mean size (mark 50%); the sign is right in 3, 3 and 3 of 3 (mark 100%). That misses.", "SrTiO₃'s permittivity between ±1 MV/cm at room temperature, from a fit that is probably extrapolated, and which of two directions in rutile a field lowers more, in r²SCAN+rVV10, PBEsol and the LDA: 1 value is off by 39%, 54% and 17%, or with signs 39%, 54% and 17% (mark 30%); the sign is right in 1, 1 and 1 of 1 (mark 100%). That misses.", "Undoped oxides' soft modes at room temperature, in r²SCAN+rVV10, PBEsol and the LDA: 11 values are off by a mean 17%, 27% and 15%, or with signs −14%, −27% and −9% (mark 15%). That misses.", "Lattice constants from rutile to RuO₂, IrO₂ and SnO₂, in r²SCAN+rVV10, PBEsol and the LDA: 6 changes are off by 10%, 17% and 16% of their mean size (mark 20%); the sign is right in 6, 6 and 6 of 6 (mark 100%). That passes.", "Undoped oxides' lattice constants at room temperature, in r²SCAN+rVV10, PBEsol and the LDA: 12 values are off by a mean 0.2%, 0.3% and 1.2%, or with signs −0.2%, −0.3% and −1.2% (mark 0.5%). That passes.", "Undoped oxides' optical permittivity, which for the first method is PBEsol's on its structure, in r²SCAN+rVV10, PBEsol and the LDA: 7 values are off by a mean 15%, 16% and 15%, or with signs 15%, 16% and 15% (mark 10%). That misses.", "Undoped oxides' gaps, mostly optical ones, in HSE06, the dielectric-dependent hybrid, r²SCAN+rVV10, PBEsol and the LDA: 18 values are off by a mean 8%, 6%, 29%, 42% and 40%, or with signs −2.6%, 3.0%, −29%, −42% and −40% (mark 10%); 11 changes are off by 38%, 20%, 38%, 48% and 43% of their mean size (mark 50%); the sign is right in 10, 11, 10, 9 and 10 of 11 (mark 80%). That passes.", "Undoped SrTiO₃ is slightly ferroelectric here in r²SCAN+rVV10 and PBEsol, but not in the LDA, so a change that undoes this can raise its permittivity. The real crystal isn't polar even when cold, because of its ions' quantum motion, which is left out here.", "A ferroelectric cell's permittivity is that of one frozen domain. So a dopant or strain that makes it more polar can lower it here, and yet raise it at room temperature, by bringing the Curie point nearer. No such permittivity has a check against measurements.", "A finer k-mesh moved a soft mode's force constant by up to 0.1 eV/Å² in rutile, anatase and SrTiO₃, which is about 3% of a permittivity of 100, and 30% of one of 1,000. Equivalent axes can differ by as much. Four cases were repeated whole on finer meshes, which moved their gaps by under 1%.", "In the first 63 repeats in Quantum ESPRESSO, with other potentials, PBEsol's 1/ε differed by a median 3%. Soft crystals differed more: KTaO₃'s permittivity was about 330 here and 2,500 there, and BaO's 109 and 75.", "A doped cell is one arrangement, and not an average over them. So the arrangement, and the cell's shape, can decide the sign of a change, and of a trend with the share.", "The learned potential slightly favours polar forms. Of the first 135 cells that were searched again from another seed, two ended lower, by 1 and 4 meV per formula unit. "], "doubts": ["Some of these results are doubtful; see the notes after them."], "static_permittivity_normal_to_the_film": {"r²SCAN+rVV10": 240, "PBEsol": 287, "LDA": 199}, "static_permittivity_along_a_b_c": {"r²SCAN+rVV10": [239, 274, 55.5], "PBEsol": [219, 441, 54.8], "LDA": [243, 172, 75.5]}, "mean_static_permittivity": {"r²SCAN+rVV10": 189, "PBEsol": 238, "LDA": 163}, "principal_static_permittivities": {"r²SCAN+rVV10": [55.3, 180, 332], "PBEsol": [54.1, 189, 472], "LDA": [74.2, 148, 268]}, "optical_permittivity_along_a_b_c": {"PBEsol on the r²SCAN+rVV10 structure": [5.74, 5.76, 5.64], "PBEsol": [5.72, 5.76, 5.61], "LDA": [5.79, 5.8, 5.71]}, "normal to the film": {"static_permittivity's_numerical_range": {"r²SCAN+rVV10": [206, 292], "PBEsol": [232, 384], "LDA": [176, 231]}, "permittivity_between_fields_of_±1_MV_per_cm": {"r²SCAN+rVV10": 207, "PBEsol": 157, "LDA": 174}, "polarisation_gained_in_each_field_uC_per_cm2": {"r²SCAN+rVV10": [27.73, 8.83], "PBEsol": [18.75, 8.83], "LDA": [20.19, 10.51]}, "energy_stored_in_each_field_J_per_cm3": {"r²SCAN+rVV10": [3.64, 3.56], "PBEsol": [4.91, 3.53], "LDA": [4.19, 4.28]}}, "soft_mode_along_a_b_c_per_cm": {"r²SCAN+rVV10": [64, 64, 217], "PBEsol": [53, 53, 214], "LDA": [67, 67, 141]}, "its_share_of_the_ions'_permittivity": {"r²SCAN+rVV10": [0.47, 0.67, 0.37], "PBEsol": [0.17, 0.87, 0.22], "LDA": [0.38, 0.1, 0.32]}, "the_cell's_lowest_and_highest_optical_vibration_per_cm": {"PBEsol": [53, 839]}, "gap_eV": {"r²SCAN+rVV10": 2.52, "PBEsol": 2.15, "LDA": 2.1, "HSE06": 3.65, "dielectric-dependent hybrid": 3.71}, "dielectric-dependent_hybrid's_share_of_exact_exchange": 0.175, "space_group": {"r²SCAN+rVV10": "P1, with a polar distortion", "PBEsol": "P1, with a polar distortion", "LDA": "P1, with a polar distortion"}, "a_b_c_A": {"r²SCAN+rVV10": [3.901, 3.911, 3.945], "PBEsol": [3.895, 3.908, 3.938], "LDA": [3.856, 3.873, 3.902]}, "angles_deg": {"r²SCAN+rVV10": [88.4, 88.6, 89.1], "PBEsol": [88.4, 88.6, 89.0], "LDA": [88.3, 88.6, 89.0]}, "volume_per_formula_unit_A3": {"r²SCAN+rVV10": 60.14, "PBEsol": 59.89, "LDA": 58.23}, "mean_polar_shift_of_Ti_along_a_b_c_A": {"r²SCAN+rVV10": [-0.018, -0.008, -0.064], "PBEsol": [-0.026, -0.006, -0.071], "LDA": [-0.001, 0.007, -0.052]}, "polarisation_of_the_ions'_shifts_by_formal_charges_uC_per_cm2": {"r²SCAN+rVV10": 7.5, "PBEsol": 8.6, "LDA": 6.1}, "mean_angle_at_the_anions_that_join_octahedra_deg": {"r²SCAN+rVV10": 166.5, "PBEsol": 165.2, "LDA": 164.6}, "as_a_film": {"normal_along_a_b_c": [0.58, 0.58, 0.57], "mean_stress_in_the_plane_GPa": {"r²SCAN+rVV10": -6.9, "PBEsol": -6.3, "LDA": -6.7}, "energy_over_the_stress-free_cell_meV_per_formula_unit": {"r²SCAN+rVV10": 52.4, "PBEsol": 46.8, "LDA": 48.4}}, "what_explains_them_in_r²SCAN+rVV10": {"by_element": {"Sr": {"mean_bond_A": 2.7, "shortest_bond_A": 2.507, "coordination": 10.4, "largest_shift_A": 0.12, "mean_PBEsol_born_charge_along_a_b_c_e": [2.48, 2.52, 2.59]}, "Zr": {"mean_bond_A": 2.055, "shortest_bond_A": 2.044, "coordination": 6.0, "largest_shift_A": 0.02, "mean_PBEsol_born_charge_along_a_b_c_e": [6.52, 6.47, 6.6]}, "Ti": {"mean_bond_A": 1.942, "shortest_bond_A": 1.868, "coordination": 5.9, "largest_shift_A": 0.09, "mean_PBEsol_born_charge_along_a_b_c_e": [6.85, 6.9, 6.54]}, "O": {"largest_shift_A": 0.42, "mean_PBEsol_born_charge_along_a_b_c_e": [-3.08, -3.1, -3.05]}}, "framework's_bonds": {"ideal": 24, "lost": 0, "new": 0}, "valence_edge": {"over_the_mean_potential_at_the_oxygen_cores_eV": 121.98, "elements'_shares": {"O": 0.97}}, "conduction_edge": {"over_the_mean_potential_at_the_oxygen_cores_eV": 124.5, "elements'_shares": {"Ti": 0.95}}}, "changes": {"from": "perovskite SrTiO₃ with 1 Zr for Ti in 4 formula units, as a (111) film at 0% biaxial strain", "1000 over the static permittivity normal to the film": {"r²SCAN+rVV10": -7.1, "PBEsol": -10.1, "LDA": -3.1, "methods_agree_on_the_sign": "yes"}, "1000 over the mean static permittivity": {"r²SCAN+rVV10": -4.6, "PBEsol": -8.1, "LDA": -1.6, "methods_agree_on_the_sign": "yes"}, "the permittivity between fields of ±1 MV/cm normal to the film": {"r²SCAN+rVV10": 43.0, "PBEsol": -22.0, "LDA": 29.0, "methods_agree_on_the_sign": "no"}, "the gap, in eV": {"r²SCAN+rVV10": -0.1, "PBEsol": -0.16, "LDA": -0.04, "HSE06": -0.1, "dielectric-dependent hybrid": -0.14, "methods_agree_on_the_sign": "yes"}}, "r²SCAN+rVV10_structure": {"cell_A": [[3.927, 3.946, 0.142], [3.874, -3.874, 0.0], [-0.053, -0.072, -7.89]], "fractional_positions": {"Sr": "0.0071 0.9998 0.4917; 0.9930 0.0000 0.0115; 0.4994 0.4960 0.4930; 0.4985 0.5015 0.0103", "Zr": "0.9990 0.5000 0.7498", "Ti": "0.9965 0.4991 0.2500; 0.5001 0.0009 0.7599; 0.4967 0.9976 0.2582", "O": "0.0213 0.5251 0.4902; 0.9821 0.4762 0.0077; 0.3059 0.2907 0.7430; 0.4842 0.9781 0.4941; 0.2412 0.2396 0.2510; 0.5197 0.0222 0.9992; 0.2105 0.8077 0.7677; 0.2618 0.7404 0.2288; 0.7875 0.1939 0.7280; 0.6926 0.7091 0.7529; 0.7412 0.2609 0.2674; 0.7617 0.7613 0.2454"}}, "notes_on_the_results": {"doubts": ["In PBEsol a vibration that carries a dipole is so soft that the static permittivity normal to the film is uncertain by more than 20%.", "The dopants have one of several orientations to the film, the same at every strain. In the stress-free cell, PBEsol's permittivity is 82.7 normal to this plane, and 82.7 to 95.4 over the planes that are equivalent without dopants or distortions.", "In r²SCAN+rVV10, PBEsol and the LDA a field of 1 MV/cm seems to switch the cell to another polarisation or form, which may even lie slightly lower, so the permittivity between the fields includes that jump, and may not be reversible.", "In r²SCAN+rVV10, PBEsol and the LDA the cell is polar, so its permittivity may be a frozen ferroelectric's, and far from that at room temperature."]}, "run_times": ["a search with the learned potential PET-MAD, 2 runs (20 atoms): 73 to 127 s each on 16 vCPUs (AMD EPYC).", "PBEsol relaxation in VASP, 6 runs (20 atoms): 199 to 1,094 s each on 16 vCPUs (AMD EPYC, Intel Xeon).", "PBEsol forces on displaced atoms in VASP, 14 runs (20 atoms): 545 to 1,348 s each on 16 vCPUs (AMD EPYC, Intel Xeon).", "r²SCAN+rVV10 relaxation in VASP, 4 runs (20 atoms): 494 to 1,461 s each on 16 vCPUs (AMD EPYC, Intel Xeon).", "PBEsol permittivity and Born charges by perturbation theory in VASP, 3 runs (20 atoms): 583 to 702 s each on 16 vCPUs (AMD EPYC).", "r²SCAN+rVV10 forces on displaced atoms in VASP, 15 runs (20 atoms): 461 to 1,251 s each on 16 vCPUs (AMD EPYC, Intel Xeon).", "r²SCAN+rVV10 relaxation under constant forces in VASP, 6 runs (20 atoms): 929 to 1,283 s each on 16 vCPUs (AMD EPYC, Intel Xeon).", "r²SCAN+rVV10 levels on a fine mesh in VASP (20 atoms): 327 s on 16 vCPUs (AMD EPYC).", "PBEsol relaxation under constant forces in VASP, 2 runs (20 atoms): 323 to 456 s each on 16 vCPUs (AMD EPYC, Intel Xeon).", "PBEsol levels on a fine mesh in VASP, 3 runs (20 atoms): 203 to 244 s each on 16 vCPUs (AMD EPYC).", "LDA relaxation in VASP, 2 runs (20 atoms): 254 to 567 s each on 16 vCPUs (AMD EPYC, Intel Xeon).", "LDA forces on displaced atoms in VASP, 6 runs (20 atoms): 376 to 700 s each on 16 vCPUs (AMD EPYC).", "LDA permittivity and Born charges by perturbation theory in VASP (20 atoms): 393 s on 16 vCPUs (Intel Xeon).", "LDA relaxation under constant forces in VASP, 2 runs (20 atoms): 331 to 621 s each on 16 vCPUs (AMD EPYC).", "LDA levels on a fine mesh in VASP (20 atoms): 175 s on 16 vCPUs (AMD EPYC).", "HSE06 single point in VASP, 2 runs (20 atoms): 400 to 494 s each on 32 vCPUs (AMD EPYC).", "dielectric-dependent hybrid single point in VASP (20 atoms): 434 s on 32 vCPUs (AMD EPYC)."]}